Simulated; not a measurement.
{"formula": "MgGe2O5", "space_group": "C2/c", "property": "refractive index and optical absorption", "method": {"name": "r²SCAN by independent particles, moved to HSE06's gap, without excitons, local fields, phonons or spin–orbit coupling", "program": "dft", "known_error": "In our tests on 54 crystals with direct gaps over 1.2 eV, it missed the refractive index measured below the gap by 3% on average, while Abbe numbers were about a quarter too high, and absorption near the edge was often only half the measured."}, "notes": ["The remaining notes are on the crystal's structure and ground state.", "The gap in r²SCAN is typically 20 to 30% too narrow, by our tests."], "structure": {"cell": {"a": 6.306, "b": 8.529, "c": 6.874, "beta": 113.87}, "sites": [["Mg", "4e", 0, 0.3217, 0.25], ["Ge", "4a", 0, 0, 0], ["Ge", "4e", 0, 0.6817, 0.25], ["O", "4e", 0, 0.0837, 0.25], ["O", "8f", 0.1262, 0.2007, 0.6181], ["O", "8f", 0.1867, 0.4492, 0.9331]], "relaxed_in": "r²SCAN", "starting_structure": "a guess, made by putting other elements into another crystal's structure, and relaxing or resizing it with learned potentials"}, "values": {"refractive_index_at_long_wavelengths": 1.81, "electronic_permittivity": 3.27, "refractive_index_at_589_nm": 1.83, "refractive_index_at_589_nm_by_polarisation": {"nearly perpendicular to the bc plane": 1.81, "along b": 1.84, "at 7° from c": 1.84}, "birefringence_at_long_wavelengths": 0.028, "birefringence_at_589_nm": 0.03, "abbe_number": 50, "onset_of_direct_absorption_at_1_per_μm_eV": 4.77, "onset_above_band_gap_eV": 0.35, "onset_of_direct_absorption_at_10_per_μm_eV": 5.92, "direct_absorption_at_589_nm_per_μm": 0, "efficiency_of_an_ideal_solar_cell_0.5_μm_thick_by_direct_absorption_percent": 0.0}, "ground_state": {"method": "r²SCAN", "program": "dft", "energy_above_hull_meV_per_atom": 90, "magnetic_order": "none"}, "notes_on_the_results": {"notes": ["Every transition is moved up by 1.14 eV, which makes the least direct gap 4.43 eV, as in HSE06. That is also its band gap.", "The transition across r²SCAN's least direct gap, at Γ, is forbidden or nearly so: its Kane energy 2|p|²/m is under 0.01 eV. The first transition at that point whose mean Kane energy is 1 eV or more lies 0.29 eV higher.", "Direct absorption that is under 1 per μm, but can still matter in a thick piece, begins at the least direct gap of 4.43 eV.", "Some polarisation reaches 1 per μm at 4.72 eV, and at 5.56 eV all of them do, a spread of 0.84 eV. The first polarisation lies at 50° from a and the last along b, 90° apart.", "Up to 11 eV, the mean ε₂, smoothed, has a peak of 3.0 at 9.2 eV.", "The onsets share the error of HSE06's gap. In our tests on crystals other than halides to which it gave 4 to 6 eV, HSE06 missed 14 measured band gaps by 0.4 eV on average, nearly always too narrow, and 28 edges of absorption by as much, either way.", "The remaining notes are on the crystal's structure and ground state.", "Another structure of this formula, one built by analogy in space group P-1, lies 56 meV per atom below the crystal."]}, "run_times": {"this_property": ["HSE06 single point with band energies (16 atoms, 30 k-points, bands at 5 k-points): 20 s on 16 vCPUs (AMD EPYC).", "r²SCAN single point with independent-particle optics, 2 runs (16 atoms, 96 k-points): 17 s (1 k-point for the optics, 24 empty bands) and 3.1 min (41 empty bands) on 4 vCPUs (AMD EPYC).", "Together these used 19 vCPU-minutes."]}}